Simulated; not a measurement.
{"formula": "GdFe2B2", "space_group": "I4/mmm", "property": "Mössbauer parameters", "of": {"nucleus": "155Gd"}, "method": {"name": "r²SCAN", "program": "dft", "known_error": "In our tests its isomer shifts missed 17 measured ones by 0.02 mm/s on average, of a range of 0.7."}, "notes": ["The parameters are for atoms at rest. Velocities are for the γ ray of 86.5 keV. The coupling is eQVzz, for the ground level's tabulated quadrupole moment Q of +1270 mb (Stone, IAEA, INDC(NDS)-0833, 2021).", "The isomer shift is against a source in SmPd₃, from the density at the nucleus by a straight line that is fitted to the measured shifts of 17 sites. Thirteen of those sites are in closely related silicides, and none is in an oxide. In our tests on three metals, Vzz was 0.4 to 1.6 times the measured one.", "Spin–orbit coupling is left out, which can move the gradients at and beside Gd. In our tests it moved some heavy elements' by next to nothing, and Bi's in Bi₂Se₃ by over half.", "The gradients are those of the magnetic state, whose order, uneven filling of the orbitals or slight distortion can give a site a gradient or an asymmetry that the structure's symmetry forbids.", "The remaining notes are on the crystal's structure and ground state.", "r²SCAN puts the magnetic metals Cr, Fe and Co too low in energy beside many of their compounds, so one that has been made can seem unstable, most of all where that element is among its competing phases.", "r²SCAN can give a metal moments that are too large, or that the real one lacks, and can choose the wrong order."], "caution": "The crystal's structure or ground state is in some doubt; see the notes after the results.", "structure": {"cell": {"a": 3.467, "c": 10.224}, "sites": [["Gd", "2a", 0, 0, 0], ["Fe", "4d", 0, 0.5, 0.25], ["B", "4e", 0, 0, 0.3593]], "relaxed_in": "r²SCAN", "starting_structure": "a calculated one from the Open Quantum Materials Database"}, "values": {"sites": {"Gd": {"isomer_shift_mm_per_s": 0.4, "quadrupole_coupling_mm_per_s": -7.49, "Vzz_1e21_V_per_m2": -17.0, "asymmetry": 0, "Vzz_axis": "along c"}}}, "ground_state": {"method": "r²SCAN", "program": "dft", "energy_above_hull_meV_per_atom": 48, "magnetic_order": "ferrimagnetic"}, "notes_on_the_results": {"notes": ["No hyperfine field is given, since in our tests at Eu and Gd its contact part was 3 to 8 times the whole measured field.", "The remaining notes are on the crystal's structure and ground state.", "One compound that might be among its lowest competing phases, Gd₂Fe₇B₇ (from the Materials Project, space group Pccn, with 128 atoms in its primitive cell), went uncalculated, so the energy above the hull may be too low.", "Learned potentials relaxed some other structures of this formula and put them higher, and DFT didn't calculate them, so one may still be lower."]}, "run_times": {"this_property": ["r²SCAN single point with electric field gradients (5 atoms, 6,561 k-points, spin-polarised): 39 s on 16 vCPUs (AMD EPYC).", "r²SCAN single point with electric field gradients (5 atoms, 3,087 k-points, spin-polarised): 69 s on 4 vCPUs (AMD EPYC).", "Together these used 15 vCPU-minutes."]}}